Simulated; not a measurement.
{"formula": "CaSeO4", "space_group": "I4_1/a", "property": "surface energy and band edges", "of": {"face": "(1 0 1)", "termination": "Ca, with O at 0.19 Å beneath it as cut"}, "method": {"name": "r²SCAN on a slab, with HSE06 for the band edges that are marked so", "program": "dft", "known_error": "In our tests on ten faces, ionisation energies were on average 0.4 eV off in HSE06 and 0.8 in r²SCAN, and up to 1.1 and 1.7 too low (MgO), and seven faces' affinities 0.3 and 0.4 eV off on average, and up to 0.9 and 1.2; the surface energy is untested."}, "notes": ["The band edges are the crystal's own, and leave out the face's states in the gap.", "The cut breaks 18.7 Ca–O (2.44 to 2.50 Å) bonds per nm², for the two new faces together.", "The slab is bare and stoichiometric. A learned potential (PET-OMat) chose its cut and starting positions, from which r²SCAN relaxed it, with its middle held. A reconstruction may have been missed.", "The remaining notes are on the crystal's structure and ground state.", "The gap in r²SCAN is typically 20 to 30% too narrow, by our tests."], "structure": {"origin_choice": 2, "cell": {"a": 5.055, "c": 11.631}, "sites": [["Ca", "4a", 0, 0.25, 0.125], ["Se", "4b", 0, 0.25, 0.625], ["O", "16f", 0.1319, 0.009, 0.7014]], "relaxed_in": "r²SCAN", "starting_structure": "a calculated one from the Materials Project", "slab": {"atoms": 60, "thickness_A": 23.2, "surface_cell": {"a": 5.05, "b": 6.83, "gamma": 111.7}}}, "values": {"surface_energy_J_per_m2": 0.65, "ionisation_energy_eV": 6.82, "electron_affinity_eV": 2.36, "ionisation_energy_hse06_eV": 7.7, "electron_affinity_hse06_eV": 1.93, "gap_at_face_eV": 4.22, "filled_surface_states_above_valence_top_eV": 0.24, "tensile_surface_stress_averaged_over_directions_N_per_m": 0.6, "outer_atoms_move_out_from_slab_middle_A": {"Ca": -0.3}}, "ground_state": {"method": "r²SCAN", "program": "dft", "energy_above_hull_meV_per_atom": 0, "magnetic_order": "none"}, "run_times": {"this_property": ["The learned potential PET-OMat, first guess at the structure, which DFT may not use (12 atoms): 9 s on 4 vCPUs (Intel Xeon).", "The learned potential PET-OMat, screening and relaxations of candidate slabs, 3 runs (at most 128 atoms): from 2.0 min (1 face) to 13 min (13 faces) on 16 vCPUs (AMD EPYC), summing to 18 min.", "r²SCAN relaxation in a fixed cell, 6 runs (cell with vacuum): from 13 s (36 atoms, 16 k-points, 2 steps) to 33 s (72 atoms, 9 k-points, 6 steps) on 16 vCPUs (AMD EPYC), summing to 2.1 min.", "r²SCAN single point, 7 runs: from 9 s (12 atoms, 72 k-points) to 31 s (36 atoms, 16 k-points, cell with vacuum) on 4 vCPUs (AMD EPYC), summing to 2.0 min.", "r²SCAN single point, 5 runs (cell with vacuum): from 11 s (36 atoms, 12 k-points) to 22 s (60 atoms, 12 k-points) on 16 vCPUs (AMD EPYC), summing to 78 s.", "r²SCAN single point with band energies, 3 runs (cell with vacuum): from 30 s (36 atoms, 16 k-points, bands at 38 k-points) to 52 s (60 atoms, 12 k-points, bands at 29 k-points) on 16 vCPUs (AMD EPYC), summing to 2.1 min.", "r²SCAN single point with band energies, 2 runs (12 atoms, bands at 1 k-point): 6 s (32 k-points) and 7 s (4×4×4 k-mesh) on 4 vCPUs (AMD EPYC).", "HSE06 single point with band energies (12 atoms, 32 k-points, bands at 1 k-point): 8 s on 16 vCPUs (AMD EPYC).", "HSE06 single point, 3 runs (cell with vacuum): from 19 s (24 atoms, 9 k-points) to 46 s (48 atoms, 4 k-points) on 16 vCPUs (AMD EPYC), summing to 95 s.", "Together these used 6.8 vCPU-hours.", "These runs were for 3 cuts of its faces together."]}}